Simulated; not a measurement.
{"fragment": "Br", "formula": "Br", "face": "hexagonal MoSi₂(10-11)", "about": "Part of a network of reactions for the thermal atomic layer deposition of MoSi2 on itself. The slab was cut from the crystal at rev-vdW-DF2's lattice (a = 4.612, c = 6.600 Å), and is 6.8 Å thick, with its lowest 45% of atoms held and Si outermost. In rev-vdW-DF2 it had the lowest surface energy, by only 0.7%, of 24 endings of 6 low-index faces that aren't polar, each in its smallest cell, at chemical potentials midway between those of the film's equilibria with its two neighbouring solids. In rev-vdW-DF2's tests of this slab with Cl, CO and an adatom, a finer k-mesh than the energies' moved an energy of adsorption by up to 0.02 eV (1.5%), a wider cell (where the site was the same) by 0.02 eV (1.3%), and more held layers by 0.03 eV (2.0%), where the percentages are of those energies' mean size. The solid MoSi2 of a cycle's reactions is the usual form, against which this one's static energy is +0.028 eV an atom in rev-vdW-DF2. The film is taken to be this form of the crystal, though it may grow in another, or be amorphous.", "method": "Plane-wave PAW DFT. rev-vdW-DF2 made the structures and vibrations, from starts that learned potentials proposed, and r²SCAN+rVV10, optB88-vdW and RPBE are single points on those structures. optB88-vdW is close kin to rev-vdW-DF2, so their agreement shows little, and RPBE has no dispersion, so it binds large fragments too weakly. A star marks what is adsorbed. Each fragment is alone in its cell on a clean face, where a film that grows is crowded and rough. Energies are electronic, with no zero-point energy unless they say so. The slab is Mo18Si42, with its lowest 27 atoms held, in a cell of 1.07 nm² by 22.5 Å, with a dipole correction. Its k-mesh is 2×2 shifted for structures and 3×3 for energies, which are extrapolated from a Gaussian smearing of 0.2 eV. Each energy had a search for lower electronic states. rev-vdW-DF2's also tested for a magnet, and the other methods have spin only where it found one. Free molecules and solids were relaxed in rev-vdW-DF2 too, in cells and meshes of their own, and each method has one cutoff for them and the slab. Atoms count as bonded within 1.22 times the sum of their covalent radii plus 0.1 Å, and hollows of different stacking aren't told apart. Wavenumbers are with the slab held still, so by the reduced mass the stretch of a bond to one of its atoms is too low, by up to about half where that atom is much the lighter.", "search": "The learned potential PET-MAD relaxed 32 starts, which were made by docking it at random sites. Another learned potential relaxed 48 more starts. DFT relaxed 5 of the proposed structures.", "known_errors": ["Against 9 binding energies of H, O and small molecules on Ru, Rh and Ir, derived from measurements, the mean absolute error was 0.33 eV (29% of the mean size) in rev-vdW-DF2, 0.49 (43%) in r²SCAN+rVV10, 0.33 (29%) in optB88-vdW and 0.29 (25%) in RPBE. In rev-vdW-DF2, all of them were too strong. RPBE's error is mostly that of NH₃ and two alkanes, which it binds too weakly or not at all. In rev-vdW-DF2, 7 differences between them of over 0.2 eV (0.61 on average) were 25% off, and 100% had the right sign. So rev-vdW-DF2 missed our pass mark (0.2 eV and 25%, with differences under 50% off and 85% right in sign). Trends between faces are barely tested. No measured case had a halogen, a precursor or a large ligand, or was on Mo or a compound.", "A random 75 early fragments were searched again, about three times as hard and from another seed. In rev-vdW-DF2 that found a state over 0.1 eV lower (3% of a mean formation energy) in 6 of them, by at most 0.8 eV. The larger ones among them had had about 50 to 65 starts on PET-MAD, where later ones have 112."], "adsorption_energy_eV": {"reaction": "Br(g) → Br*", "unpaired_electrons_in_the_gas": 1, "rev-vdW-DF2": -3.13, "r²SCAN+rVV10": -3.28, "optB88-vdW": -3.12, "RPBE": -2.53, "range": "0.75 eV, 25% of their mean size (0.16 eV without RPBE)", "signs": "agree"}, "formation_energy_eV": {"reaction": "HBr(g) → Br* + 0.5 H2(g)", "rev-vdW-DF2": -1.45, "r²SCAN+rVV10": -1.59, "optB88-vdW": -1.49, "RPBE": -0.94, "range": "0.65 eV, 48% of their mean size (0.14 eV without RPBE)", "signs": "agree"}, "desorption": {"about": "Whole, by detailed balance with an ideal gas, assuming that every collision sticks with no barrier, on 15 sites a nm². It may react sooner. The adsorbate's atoms vibrate harmonically on a rigid slab, with imaginary modes and those under 50 cm⁻¹ raised to that, which understates the entropy of what is loosely bound.", "°C": [200, 300, 400], "rev-vdW-DF2_zero_point_change_on_adsorbing_eV": 0.02, "free_energy_of_adsorption_at_10_Pa_eV": {"rev-vdW-DF2": [-2.12, -1.91, -1.7], "r²SCAN+rVV10": [-2.27, -2.06, -1.85], "optB88-vdW": [-2.1, -1.89, -1.69], "RPBE": [-1.52, -1.31, -1.1]}, "log10_rate_constant_per_s": {"rev-vdW-DF2": [-18.6, -12.9, -8.9], "r²SCAN+rVV10": [-20.2, -14.2, -10.0], "optB88-vdW": [-18.5, -12.7, -8.7], "RPBE": [-12.2, -7.6, -4.3], "range": [8.0, 6.6, 5.7], "range_without_RPBE": [1.7, 1.5, 1.3]}}, "in_rev-vdW-DF2": {"bonded": "Br to 1 Mo and 1 Si", "bonds_to_the_slab_Å": {"Br1–Si(s)": [2.4], "Br1–Mo(s)": [2.73]}, "bader_charge_e": -0.56, "work_function_eV": {"clean": 5.07, "with_it": 4.91}, "d_band_centre_of_the_bonded_atoms_when_clean_eV": -0.1, "largest_move_of_a_slab_atom_Å": 0.8, "wavenumbers_cm-1": "73 111 154", "poses_and_their_eV_above_it_on_the_structures_mesh": [["Br to 1 Mo and 1 Si", 0.0], ["Br to 1 Si", 0.27], ["Br to 1 Si", 0.38], ["Br to 1 Mo and 2 Si", 0.49]], "structure_Å": "Br1 0.00 0.00 1.28; Mo(s) 0.80 0.88 -1.18; Si(s) -2.03 -0.69 0.20"}, "notes_on_the_results": {"doubts": ["It moves an atom of the slab by 0.8 Å, so it doesn't simply lie on the face as that was cut."]}, "run_times": ["a search for a fragment's poses with the learned potential PET-MAD (61 atoms): 58 s on 16 vCPUs (AMD EPYC).", "relaxations with a learned potential, and not DFT (61 atoms): 4 s on one shared H100.", "rev-vdW-DF2 relaxation of a slab, 6 runs (60 to 61 atoms): 25 to 85 s each on 16 vCPUs (AMD EPYC, Intel Xeon).", "rev-vdW-DF2 single point on a slab, with a search for lower electronic states, 3 runs (60 to 61 atoms): 17 to 230 s each on 16 vCPUs (AMD EPYC, Intel Xeon).", "r²SCAN+rVV10 single point on a slab, with a search for lower electronic states, 2 runs (60 to 61 atoms): 61 to 77 s each on 16 vCPUs (AMD EPYC).", "optB88-vdW single point on a slab, with a search for lower electronic states, 2 runs (60 to 61 atoms): 34 to 101 s each on 16 vCPUs (Intel Xeon).", "RPBE single point on a slab, with a search for lower electronic states, 2 runs (60 to 61 atoms): 34 to 85 s each on 16 vCPUs (Intel Xeon).", "rev-vdW-DF2 force constants of an adsorbate by finite differences in the DFT code (61 atoms): 34 s on 16 vCPUs (AMD EPYC)."]}